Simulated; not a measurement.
{"formula": "La3PtGa3", "space_group": "Imm2", "property": "plasma frequency and Fermi velocity", "method": {"name": "r²SCAN", "program": "The DFT code and BoltzTraP2 26.3.1", "known_error": "In our tests on 28 metals, its plasma frequencies missed the measured ones by 13% in the median and were mostly too high, most of all in the magnets Fe and FeSn, at 1.7 and 2.6 times the measured."}, "notes": ["BoltzTraP2 interpolated the bands from 484 irreducible k-points. The sums over the Fermi surface are at 300 K, without spin–orbit coupling. The plasma frequency is Drude's, unscreened. All electrons are taken to have one mean free path λ, which isn't calculated. Correlations that make electrons heavier are left out.", "These are the figures of the magnetic order that is given, and can change much with that order."], "caution": "The crystal's structure or ground state is in some doubt; see the notes after the results.", "structure": {"cell": {"a": 4.424, "b": 4.375, "c": 18.854}, "sites": [["La", "2a", 0, 0, 0], ["La", "2a", 0, 0, 0.3672], ["La", "2b", 0, 0.5, 0.1816], ["Pt", "2b", 0, 0.5, 0.6114], ["Ga", "2a", 0, 0, 0.5434], ["Ga", "2a", 0, 0, 0.8217], ["Ga", "2b", 0, 0.5, 0.7448]], "relaxed_in": "r²SCAN", "starting_structure": "a calculated one from the Alexandria database"}, "values": {"plasma_frequency_eV": 2.35, "rms_fermi_velocity_1e5_m_per_s": 2.46, "resistivity_times_mean_free_path_1e-16_ohm_m2": 23.6, "lowest_plasma_frequency_eV": 1.5, "highest_plasma_frequency_eV": 3.05, "resistivity_times_mean_free_path_along_best_axis_1e-16_ohm_m2": 14.7, "resistivity_times_mean_free_path_along_worst_axis_1e-16_ohm_m2": 55.9, "spin_polarisation_of_current_percent": -1}, "ground_state": {"method": "r²SCAN", "program": "dft", "energy_above_hull_meV_per_atom": 79, "magnetic_order": "ferromagnetic", "kind_of_order_is_decided_in_this_method": false}, "notes_on_the_results": {"notes": ["The plasma frequency is 3.05 eV along b, 2.25 along a and 1.50 along c, with a root mean square of 2.35.", "The resistivity times λ is 14.7 × 10⁻¹⁶ Ω m² along b, 24.2 along a and 55.9 along c, with a harmonic mean of 23.6.", "The mean plasma frequency is 1.66 eV for the majority spin and 1.67 eV for the minority spin, which add in squares. In these sums the two spins have 0.41 and 0.51 states per eV and atom, with root-mean-square velocities of 2.59 and 2.34 × 10⁵ m/s. With one relaxation time, the current's spin polarisation is 1%, in favour of the minority spin.", "The remaining notes are on the crystal's structure and ground state.", "The magnetic order is undecided, since the lowest states are too close to rank with confidence. DFT often gives a metal weak moments that the real one lacks, so this one's may not be real."]}, "run_times": {"this_property": ["r²SCAN single point with band energies, 5 runs (7 atoms, 512 k-points, spin-polarised): from 40 s (bands at 82 k-points) to 88 s (bands at 192 k-points) on 16 vCPUs, summing to 5.2 min.", "BoltzTraP2, band interpolation and Boltzmann transport, 3 runs (7 atoms, 14 bands): from 4 s (192 irreducible k-points) to 5 s (82 irreducible k-points) on 4 vCPUs (Intel Xeon), summing to 13 s.", "Together these used 84 vCPU-minutes."]}}